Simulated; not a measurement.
{"formula": "K4Ce3AgS8", "space_group": "R-3m", "property": "band gap", "method": {"name": "HSE06, without phonons or spin–orbit coupling", "program": "The DFT code, with its own PAW data", "known_error": "We have no test on such magnets, and in our tests on 44 magnetic insulators of 3d metals HSE06 missed the measured gap by 0.7 eV on average."}, "notes": ["The remaining notes are on the crystal's structure and ground state.", "r²SCAN leaves the 4f electron of trivalent Ce at the Fermi level, which can make an insulator a metal. A partly filled 4f shell has several states in r²SCAN, and a calculation can end in one that is up to 0.1 eV per atom above the lowest.", "r²SCAN+rVV10 can give a metal moments that are too large, or that the real one lacks, and can choose the wrong order."], "caution": "The crystal's structure or ground state is in some doubt; see the notes after the results.", "structure": {"cell": {"a": 8.187, "c": 21.75}, "sites": [["K", "3a", 0, 0, 0], ["K", "9e", 0.5, 0, 0], ["Ag", "3b", 0, 0, 0.5], ["Ce", "9d", 0.5, 0, 0.5], ["S", "6c", 0, 0, 0.2368], ["S", "18h", 0.1608, 0.8392, 0.0983]], "relaxed_in": "r²SCAN+rVV10", "starting_structure": "a calculated one from the Alexandria database"}, "values": {"band_gap_eV": 1.19, "gap_type": null, "least_direct_gap_eV": null, "sizes_of_the_largest_moments_within_atomic_spheres_μB": {"Ce": 0.99}}, "ground_state": {"method": "r²SCAN+rVV10", "program": "dft", "energy_above_hull_meV_per_atom": 43, "band_gap_eV": 0.0, "magnetic_order": "ferromagnetic", "kind_of_order_is_decided_in_this_method": false}, "notes_on_the_results": {"notes": ["By itself the majority spin has a gap of 1.19 eV, and the minority spin one of 1.30.", "The band edges were sought over the whole zone, but the least direct gap wasn't.", "HSE06's state is the lowest that the DFT code found in a search among other orbitals, spin states and valences, in the ground state's cell and magnetic order.", "It lies 20 meV per atom below the state that HSE06 reaches without a search, which has no gap.", "That search began from unequal moments on like atoms, after one from the ground state's moments had ended higher.", "Atoms of Ce whose moments are alike in size in r²SCAN+rVV10, at about 0.40 μB, have from 0.00 to 0.99 μB in it.", "Its electrons have less symmetry than the structure, which wasn't relaxed in that state.", "A distortion would probably widen the gap.", "The search can miss a lower state, and doesn't try orders of the charges or orbitals that need a larger cell.", "The gap is from a k-mesh of 50 points, and changes by under 1% on one of 147.", "The structure was relaxed as a metal's, since r²SCAN+rVV10 leaves it no gap.", "The remaining notes are on the crystal's structure and ground state.", "The magnetic order is undecided, since the lowest states are too close to rank with confidence.", "The ground state's Fermi level lies less than 0.1 eV below a gap of about 0.4 eV, with 2 holes between them for every 16 atoms."]}, "run_times": {"this_property": ["HSE06 single point (16 atoms, 50 k-points, spin-polarised): 1.8 min on 16 vCPUs (Intel Xeon).", "HSE06 first search for a lower state of the electrons (16 atoms, 50 k-points, spin-polarised): 39 min on 16 vCPUs (Intel Xeon).", "HSE06 single point from unequal moments, 2 runs (16 atoms, 50 k-points, spin-polarised): 82 s to 2.4 min each on 16 vCPUs (Intel Xeon).", "HSE06 search for a lower state of the electrons (16 atoms, 50 k-points, spin-polarised): 8.9 min on 16 vCPUs (Intel Xeon).", "HSE06 single point with a search for the band edges (16 atoms, 50 k-points, spin-polarised): 52 s on 16 vCPUs (Intel Xeon).", "HSE06 single point with a search for the band edges, on a denser k-mesh (16 atoms, 147 k-points, spin-polarised): 2.6 min on 16 vCPUs (Intel Xeon).", "Together these used 15 vCPU-hours."]}}